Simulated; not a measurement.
{"formula": "KCeCuTe3", "space_group": "Cmcm", "property": "band gap", "method": {"name": "HSE06, without phonons or spin–orbit coupling, but for the values that name the coupling", "program": "dft", "known_error": "In our three tests on gaps that end in an empty f level, HSE06 without spin–orbit coupling lay 0 to 1.1 eV above the measured optical gap."}, "notes": ["The change that spin–orbit coupling makes to the gap is from HSE06 made self-consistent with it.", "Coordinates of k are in the reciprocal axes of the conventional cell.", "The remaining notes are on the crystal's structure and ground state.", "r²SCAN leaves the 4f electron of trivalent Ce at the Fermi level, which can make an insulator a metal. A partly filled 4f shell has several states in r²SCAN, and a calculation can end in one that is up to 0.1 eV per atom above the lowest."], "caution": "The crystal's structure or ground state is in some doubt; see the notes after the results.", "structure": {"cell": {"a": 4.361, "b": 15.228, "c": 11.458}, "sites": [["K", "4c", 0, 0.2529, 0.25], ["Ce", "4a", 0, 0, 0], ["Cu", "4c", 0, 0.5325, 0.25], ["Te", "4c", 0, 0.9318, 0.25], ["Te", "8f", 0, 0.3667, 0.566]], "relaxed_in": "r²SCAN+rVV10", "starting_structure": "a guess, made by putting other elements into another crystal's structure, and relaxing or resizing it with learned potentials"}, "values": {"band_gap_eV": 1.16, "gap_type": "indirect", "valence_top_at": "Γ", "conduction_bottom_at": "zone-boundary point k = (0.5, 0.5, 0)", "least_direct_gap_eV": 1.37, "least_direct_gap_at": "Γ", "band_gap_with_spin_orbit_eV": 0.96, "least_direct_gap_with_spin_orbit_eV": 1.16}, "ground_state": {"method": "r²SCAN+rVV10", "program": "dft", "energy_above_hull_meV_per_atom": 18, "band_gap_eV": 0.56, "band_gap_with_spin_orbit_eV": 0.46, "magnetic_order": "none"}, "notes_on_the_results": {"notes": ["The remaining notes are on the crystal's structure and ground state.", "Its Ce comes out tetravalent, with no moment, which is doubtful in a compound without N, O, F or Cl: in our tests Ce was trivalent in all 30 such compounds that had a gap and a measured structure, though most of their formulas ask for that. So the real crystal, if it exists, may have moments on Ce, and then a narrower gap or none, whatever the method's usual error."]}, "run_times": {"this_property": ["HSE06 single point with band energies, 2 runs (12 atoms): 80 s (12 k-points, bands at 1 k-point) and 6.0 min (48 k-points, bands at 2 k-points) on 16 vCPUs (Intel Xeon).", "HSE06+SOC single point with band energies (12 atoms, 12 k-points, bands at 1 k-point): 5.8 min on 32 vCPUs (Intel Xeon).", "Together these used 5.1 vCPU-hours."]}}